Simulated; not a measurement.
{"material": "amorphous SiO₂/largely crystalline HfO₂ with an oxide layer of 75% Zr and 25% Mg", "family": "dipole layers between amorphous silica and largely crystalline hafnia", "design": {"dopant": "Mg", "codopant": "Zr", "share": 75}, "added_cations_1e14_per_cm2": {"Mg": 1.81, "Zr": 5.44}, "method": "Learned potentials made this structure. NEP89 quenched the two films, and PET-MAD relaxed them, and then, with every mass set to 25 u, melted the middle of the stack at 5000 K, held it at 3200 K for 4.5 ps, cooled it to 1400 K in 9 ps and then to 100 K, and relaxed it. r²SCAN at 500 eV (PAW, Γ point, dipole correction) then relaxed it for up to 12 steps, towards 0.12 eV/Å. Atoms tagged 0 stayed where the potentials put them, and those tagged 2 moved as one body. The undoped stacks' and crystalline oxides' values were calculated beforehand in the DFT code, with the same PAW files. A threshold shift is the vacuum step of a blank, which is the same stack with a layer of HfO₂, less this stack's.", "check_against_measurements": "This method missed its check: for six elements, differences between mean shifts were 0.32 V off, where 0.25 was allowed and predicting no change gives 0.44. That supports a large change's direction, and not its size. The other quantities are unchecked. No measured shift was compared for Zr.", "limits": "There is no silicon channel, gate metal or fixed charge, and the layer was put at the interface by hand. The potentials have no explicit long-range electrostatics. PET-MAD's energies favour large dipoles more than r²SCAN's do, so it probably exaggerates differences between layers. The slab's free faces can set its gap. The melt's height is fixed by an assumed volume for each oxide, which the added thickness mostly repeats.", "note": "This is one small glass. Its step scatters from glass to glass by 0.6 to 1.2 V, depending on the layer, so only the mean of many is a prediction. A state's shares are as the DFT code divides it among the atoms, and another division would give other shares.", "zero_of_the_shifts": "The blank only adds HfO₂ to HfO₂, which should shift nothing, yet its vacuum step lies 0.26 ± 0.05 V from that of the stack with no layer, for an unknown cause. So the zero of these shifts is unsure by about that much, and those from the blank were mostly more negative than the measured ones. This layer's mean shift is negative from the blank and positive from the stack with no layer, so the calculation doesn't show which way it moves a threshold.", "threshold_shift_of_all_cells_V": {"mean": -0.092, "standard_error": 0.061, "cells": 128, "mean_from_the_stack_with_no_layer": 0.173}, "r2SCAN": {"vacuum_step_hafnia_less_silica_eV": -1.046, "slab_gap_eV": 3.948, "highest_filled_state_shares": {"O": 0.94, "Si": 0.0, "Hf": 0.02, "Mg": 0.0, "Zr": 0.04}, "lowest_empty_state_shares": {"O": 0.37, "Si": 0.0, "Hf": 0.21, "Mg": 0.0, "Zr": 0.42}, "threshold_shift_V": -0.957, "largest_force_left_eV_per_angstrom": 0.909, "dopants": {"Mg": {"effective_coordination_number": 3.92, "oxygen_bond_angstrom": 2.037, "share_of_its_oxygens_on_Si": 0.43, "share_of_its_oxygens_on_Hf": 0.14}, "Zr": {"effective_coordination_number": 5.2, "oxygen_bond_angstrom": 2.088, "share_of_its_oxygens_on_Si": 0.16, "share_of_its_oxygens_on_Hf": 0.68}}, "Si_O_Si_bridges": 45, "oxygens_on_one_Si": 6, "O_O_bonds": 0}, "structure_from_the_learned_potentials": {"cell_angstrom": [10.5, 10.5, 30.0], "elements": "O O Si O Si Si Si O O O O Si O O O O O O O Si O Si O Si O Si Si O O Si O Si O O O O O Si O O Si O Si Si O O Si O O O O Si Si O O O Si O Si O O O O O O O O Si O Si Si O Hf O O Hf O Hf O O Hf O Hf O O O O O Hf Hf O O Hf O O O O Hf O O Hf O O O O O O O Hf Hf O O O O Hf O Hf O Hf Hf O O Hf Hf Hf O O Hf O O Hf O Hf O O O O Hf O Hf O O O O Mg Zr O O O O Zr Zr O O O O O Mg O Zr O Zr O O Zr O", "tags": "0111000110110110100101010110110110111100010001011111101100011000100111012211111112222121122112112121121111221221212222211222112122222111221121211111111111111111111111", "positions_angstrom": [[1.367, 3.552, 9.419], [0.734, 5.633, 10.839], [6.76, 5.048, 9.998], [4.056, 5.431, 12.904], [2.68, 0.043, 7.624], [1.785, 3.06, 7.922], [7.221, 2.867, 6.307], [4.3, 10.072, 13.46], [8.765, 9.285, 11.332], [1.906, 1.447, 7.856], [6.115, 9.608, 11.616], [4.8, 9.033, 12.323], [5.672, 4.278, 9.011], [0.348, 10.108, 14.588], [5.235, 7.691, 13.069], [3.459, 10.0, 8.97], [5.782, 3.115, 18.738], [0.466, 3.497, 6.997], [2.461, 7.602, 8.949], [2.39, 2.79, 13.202], [6.526, 1.433, 5.906], [3.556, 6.719, 16.69], [8.234, 2.994, 7.66], [7.448, 10.128, 10.925], [9.153, 5.465, 6.93], [5.526, 6.142, 12.696], [7.637, 1.643, 13.036], [6.089, 9.77, 7.14], [7.59, 1.16, 11.469], [4.582, 1.11, 13.966], [8.081, 5.749, 9.248], [10.376, 9.24, 11.21], [2.098, 3.632, 11.87], [5.876, 3.805, 6.52], [3.88, 1.542, 15.359], [9.302, 5.598, 12.614], [5.953, 5.99, 11.096], [0.928, 4.02, 10.848], [10.291, 7.312, 8.243], [7.688, 7.738, 7.718], [4.943, 3.433, 7.831], [0.452, 0.065, 11.936], [8.811, 6.591, 8.051], [9.366, 3.856, 6.777], [3.839, 0.305, 6.476], [3.76, 8.591, 11.129], [5.399, 0.698, 6.872], [3.748, 2.0, 12.87], [10.034, 3.392, 11.383], [6.617, 5.715, 13.809], [2.178, 6.672, 17.605], [0.268, 6.309, 12.235], [8.74, 4.114, 12.062], [5.242, 8.067, 8.93], [7.548, 4.05, 10.985], [2.619, 3.892, 14.423], [3.756, 8.474, 9.501], [8.5, 3.417, 5.388], [6.584, 8.789, 8.308], [6.224, 1.366, 13.792], [3.112, 6.439, 15.152], [1.533, 9.385, 7.327], [3.312, 3.668, 7.621], [7.314, 9.8, 9.356], [7.39, 9.113, 14.91], [0.505, 9.265, 9.72], [5.182, 1.82, 8.063], [0.148, 0.64, 13.415], [8.155, 3.171, 13.24], [2.796, 5.469, 13.929], [1.046, 8.33, 8.506], [0.213, 7.892, 12.044], [8.469, 9.492, 23.078], [4.971, 0.427, 24.605], [1.293, 9.379, 16.997], [1.569, 0.176, 18.478], [10.316, 8.914, 18.974], [5.02, 4.94, 19.103], [8.437, 9.089, 20.9], [10.171, 1.082, 18.806], [10.324, 2.37, 20.584], [10.216, 5.36, 22.796], [1.464, 4.24, 23.082], [3.219, 0.104, 22.793], [3.217, 5.351, 22.787], [1.403, 9.096, 21.044], [10.219, 0.109, 22.785], [6.782, 5.862, 19.01], [1.466, 5.048, 19.016], [6.718, 6.827, 24.178], [1.466, 0.426, 24.606], [3.162, 9.4, 19.056], [4.967, 10.438, 19.16], [1.464, 2.868, 24.556], [1.662, 6.631, 20.354], [10.409, 3.761, 19.122], [4.963, 2.869, 24.56], [8.603, 5.018, 19.03], [3.216, 2.825, 22.6], [4.995, 9.151, 20.948], [6.868, 2.453, 20.453], [8.466, 5.679, 24.612], [8.321, 9.61, 17.386], [1.546, 3.954, 20.94], [3.18, 3.924, 18.892], [3.364, 1.385, 18.459], [10.217, 8.082, 22.599], [6.717, 8.081, 22.595], [6.651, 7.554, 20.451], [10.218, 6.83, 24.184], [4.968, 5.678, 24.601], [4.675, 6.672, 20.204], [10.219, 2.833, 22.598], [8.38, 3.946, 20.889], [3.219, 6.824, 24.175], [3.218, 8.077, 22.591], [10.219, 1.576, 24.18], [6.719, 0.108, 22.788], [6.719, 1.574, 24.183], [3.273, 2.558, 20.49], [4.901, 1.36, 20.652], [8.469, 0.426, 24.606], [1.468, 9.491, 23.077], [3.218, 1.574, 24.184], [10.312, 7.673, 20.543], [4.965, 3.987, 20.963], [8.467, 8.121, 24.551], [3.148, 8.064, 20.545], [4.967, 8.119, 24.549], [8.47, 2.868, 24.554], [4.967, 4.236, 23.081], [6.719, 5.356, 22.79], [8.468, 4.243, 23.083], [4.488, 5.432, 17.11], [8.685, 1.55, 16.256], [8.536, 6.625, 20.553], [1.47, 8.12, 24.55], [4.969, 9.49, 23.077], [6.045, 3.293, 16.022], [8.64, 10.299, 19.323], [1.47, 5.678, 24.607], [1.6, 1.373, 20.422], [6.713, 2.829, 22.602], [4.393, 8.071, 16.767], [6.134, 5.167, 15.752], [6.349, 8.675, 16.735], [10.252, 6.317, 18.723], [1.049, 1.97, 13.614], [8.958, 0.81, 13.621], [1.313, 1.553, 16.911], [6.777, 2.004, 17.17], [9.966, 2.902, 17.215], [1.386, 4.052, 17.068], [6.88, 0.783, 19.222], [8.167, 2.92, 18.558], [9.065, 4.628, 16.995], [6.388, 8.713, 18.867], [7.974, 7.111, 14.703], [1.361, 5.96, 13.362], [2.911, 2.672, 16.82], [8.626, 1.316, 20.866], [9.042, 10.0, 15.536], [9.664, 7.834, 15.633], [6.928, 6.844, 16.315], [0.322, 7.749, 17.217], [5.625, 0.217, 17.158]]}, "structure_after_r2SCAN": {"cell_angstrom": [10.5, 10.5, 30.0], "elements": "O O Si O Si Si Si O O O O Si O O O O O O O Si O Si O Si O Si Si O O Si O Si O O O O O Si O O Si O Si Si O O Si O O O O Si Si O O O Si O Si O O O O O O O O Si O Si Si O Hf O O Hf O Hf O O Hf O Hf O O O O O Hf Hf O O Hf O O O O Hf O O Hf O O O O O O O Hf Hf O O O O Hf O Hf O Hf Hf O O Hf Hf Hf O O Hf O O Hf O Hf O O O O Hf O Hf O O O O Mg Zr O O O O Zr Zr O O O O O Mg O Zr O Zr O O Zr O", "tags": "0111000110110110100101010110110110111100010001011111101100011000100111012211111112222121122112112121121111221221212222211222112122222111221121211111111111111111111111", "positions_angstrom": [[1.367, 3.552, 9.419], [0.969, 5.353, 11.084], [6.815, 4.97, 9.993], [4.077, 5.125, 12.827], [2.68, 0.043, 7.624], [1.785, 3.06, 7.922], [7.221, 2.867, 6.307], [4.423, 9.744, 13.486], [8.819, 8.996, 11.273], [1.906, 1.447, 7.856], [6.242, 9.298, 11.654], [4.906, 8.73, 12.33], [5.672, 4.278, 9.011], [0.52, 9.556, 14.438], [5.266, 7.369, 13.084], [3.459, 10.0, 8.97], [5.996, 1.816, 18.656], [0.466, 3.497, 6.997], [2.461, 7.602, 8.949], [2.461, 2.414, 13.265], [6.526, 1.433, 5.906], [3.937, 5.683, 16.865], [8.234, 2.994, 7.66], [7.527, 9.912, 10.95], [9.153, 5.465, 6.93], [5.558, 5.822, 12.696], [7.825, 1.372, 13.082], [6.089, 9.77, 7.14], [7.75, 0.918, 11.508], [4.805, 0.726, 14.02], [8.081, 5.749, 9.248], [10.43, 9.049, 11.22], [2.151, 3.03, 11.813], [5.876, 3.805, 6.52], [4.362, 1.004, 15.549], [9.434, 5.375, 12.738], [6.002, 5.843, 11.104], [1.026, 3.743, 10.936], [10.291, 7.312, 8.243], [7.688, 7.738, 7.718], [4.943, 3.433, 7.831], [0.476, -0.134, 11.958], [8.811, 6.591, 8.051], [9.366, 3.856, 6.777], [3.839, 0.305, 6.476], [3.817, 8.478, 11.126], [5.399, 0.698, 6.872], [3.886, 1.7, 13.096], [10.088, 3.181, 11.419], [6.632, 5.22, 13.73], [2.522, 5.618, 17.726], [0.443, 6.126, 12.386], [8.801, 3.92, 12.07], [5.242, 8.067, 8.93], [7.672, 3.96, 10.928], [2.575, 3.62, 14.338], [3.756, 8.474, 9.501], [8.5, 3.417, 5.388], [6.584, 8.789, 8.308], [6.399, 0.986, 13.745], [3.501, 5.837, 15.303], [1.533, 9.385, 7.327], [3.312, 3.668, 7.621], [7.314, 9.8, 9.356], [7.96, 8.173, 15.099], [0.505, 9.265, 9.72], [5.182, 1.82, 8.063], [0.215, 0.294, 13.494], [8.186, 2.959, 13.216], [2.927, 5.159, 13.973], [1.046, 8.33, 8.506], [0.318, 7.669, 11.996], [8.908, 8.102, 23.193], [5.41, -0.962, 24.72], [1.134, 8.394, 16.918], [1.864, -1.076, 18.611], [10.895, 7.752, 19.197], [5.414, 3.682, 19.134], [8.912, 7.788, 21.026], [10.465, -0.146, 18.931], [10.655, 1.079, 20.703], [10.656, 3.97, 22.912], [1.904, 2.851, 23.197], [3.658, -1.286, 22.909], [3.656, 3.961, 22.902], [1.86, 7.785, 21.198], [10.658, -1.281, 22.901], [7.171, 4.595, 19.068], [1.828, 3.833, 19.169], [7.158, 5.437, 24.294], [1.906, -0.964, 24.722], [3.482, 8.156, 19.122], [5.348, 9.183, 19.198], [1.904, 1.478, 24.672], [2.081, 5.355, 20.498], [10.792, 2.52, 19.283], [5.403, 1.48, 24.675], [8.998, 3.781, 19.167], [3.656, 1.436, 22.715], [5.4, 7.837, 21.017], [7.241, 1.179, 20.52], [8.905, 4.29, 24.728], [8.974, 8.036, 17.573], [1.974, 2.633, 21.061], [3.549, 2.717, 19.059], [3.755, 0.131, 18.641], [10.657, 6.693, 22.715], [7.157, 6.691, 22.711], [7.038, 6.258, 20.548], [10.658, 5.44, 24.3], [5.407, 4.288, 24.717], [5.071, 5.383, 20.267], [10.658, 1.443, 22.714], [8.825, 2.626, 21.02], [3.658, 5.435, 24.29], [3.657, 6.687, 22.706], [10.659, 0.186, 24.295], [7.159, -1.282, 22.904], [7.158, 0.184, 24.299], [3.659, 1.245, 20.601], [5.322, 0.055, 20.729], [8.908, -0.964, 24.721], [1.907, 8.101, 23.193], [3.658, 0.184, 24.3], [10.729, 6.42, 20.666], [5.466, 2.666, 21.001], [8.907, 6.732, 24.667], [3.559, 6.801, 20.636], [5.406, 6.729, 24.664], [8.909, 1.478, 24.669], [5.407, 2.846, 23.196], [7.158, 3.966, 22.905], [8.908, 2.853, 23.199], [4.761, 4.256, 17.126], [9.096, 0.221, 16.53], [8.914, 5.343, 20.667], [1.91, 6.73, 24.666], [5.409, 8.1, 23.193], [6.888, 2.357, 16.057], [8.976, 8.994, 19.448], [1.909, 4.289, 24.723], [1.954, 0.079, 20.496], [7.152, 1.439, 22.718], [4.952, 6.879, 17.168], [6.45, 4.166, 15.665], [6.91, 7.508, 16.866], [10.632, 5.132, 18.875], [1.223, 1.527, 13.815], [9.13, 0.648, 13.714], [1.71, 0.416, 17.153], [7.15, 0.886, 17.185], [10.367, 1.673, 17.379], [1.789, 2.918, 17.238], [7.282, -0.437, 19.238], [8.447, 1.762, 18.692], [9.559, 3.422, 17.176], [6.954, 7.526, 19.023], [8.344, 6.165, 14.586], [1.539, 5.895, 13.541], [3.304, 1.58, 17.166], [8.959, 0.017, 20.987], [9.719, 8.797, 15.778], [10.136, 6.644, 15.556], [7.417, 5.724, 16.261], [0.55, 6.552, 17.305], [6.051, -1.013, 17.207]]}, "run_times": ["melt and quench of 2 cells with the learned potential PET-MAD, 64 runs (166 atoms): 2,265 to 5,915 s each on 4 vCPUs (AMD EPYC, Intel Xeon).", "r²SCAN relaxation, 128 runs (166 atoms): 116 to 1,186 s each on 16 vCPUs (AMD EPYC, Intel Xeon).", "HSE06 single point, 4 runs (166 atoms): 663 to 795 s each on 16 vCPUs (AMD EPYC, Intel Xeon)."]}